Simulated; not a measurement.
{"formula": "ScFeCoP2", "space_group": "I-4m2", "property": "electric field gradients and quadrupole couplings", "method": {"name": "r²SCAN", "program": "dft", "known_error": "In our tests on 74 crystals, 83 quadrupole couplings of various elements lay typically 10% from the measured ones, and within 25% four times in five, though small ones can be far off."}, "notes": ["The gradients are for atoms at rest. Vzz is the tensor's principal value of largest size. A coupling is the size of eQVzz/h, for the isotope's tabulated quadrupole moment Q (Stone, IAEA, INDC(NDS)-0833, 2021).", "The remaining notes are on the crystal's structure and ground state.", "r²SCAN puts the magnetic metals Cr, Fe and Co too low in energy beside many of their compounds, so one that has been made can seem unstable, most of all where that element is among its competing phases."], "caution": "Some of these results are doubtful; see the notes after them.", "structure": {"cell": {"a": 3.679, "c": 9.228}, "sites": [["Sc", "2a", 0, 0, 0], ["Fe", "2c", 0, 0.5, 0.25], ["Co", "2d", 0, 0.5, 0.75], ["P", "4e", 0, 0, 0.3776]], "relaxed_in": "r²SCAN", "starting_structure": "a calculated one from the Alexandria database"}, "values": {"sites": {"Sc": {"Vzz_1e21_V_per_m2": -1.0, "asymmetry": 0.0, "Vzz_axis": "along c", "isotope": "45Sc", "quadrupole_coupling_size_MHz": 5.29, "highest_NQR_line_MHz": 1.13}, "Fe": {"Vzz_1e21_V_per_m2": -1.55, "asymmetry": 0.0}, "Co": {"Vzz_1e21_V_per_m2": -1.6, "asymmetry": 0.0, "isotope": "59Co", "quadrupole_coupling_size_MHz": 16.3, "highest_NQR_line_MHz": 3.49}, "P": {"Vzz_1e21_V_per_m2": 4.25, "asymmetry": 0.29}}}, "ground_state": {"method": "r²SCAN", "program": "dft", "energy_above_hull_meV_per_atom": 37, "magnetic_order": "none"}, "notes_on_the_results": {"notes": ["At Fe, Co and P, a coarser mesh of k-points may change the gradient by up to a quarter, or by 0.04 × 10²¹ V/m² where it is small."]}, "run_times": {"this_property": ["r²SCAN single point with electric field gradients, 2 runs (5 atoms): 23 s (3,087 k-points) and 37 s (6,561 k-points) on 4 vCPUs (AMD EPYC)."]}}